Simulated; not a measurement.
{"formula": "CuAsTe3", "space_group": "Cmc2_1", "property": "effective masses", "method": {"name": "r²SCAN+rVV10 without spin–orbit coupling or phonons, as the bare bands' conductivity masses, averaged over each edge's carriers at 300 K", "program": "The DFT code and BoltzTraP2 26.3.1", "known_error": "Our tests don't cover masses that fail their checks, or that are from a gap under 0.1 eV."}, "notes": ["The remaining notes are on the crystal's structure and ground state.", "r²SCAN+rVV10 puts Cu's and Ag's filled d levels too high, so such a compound's gap is typically 0.6 to 1.1 eV too narrow, and can close."], "caution": "Some of these results are doubtful; see the notes after them.", "structure": {"cell": {"a": 4.219, "b": 18.825, "c": 7.006}, "sites": [["Cu", "4a", 0, 0.0549, 0], ["As", "4a", 0, 0.3378, 0.0384], ["Te", "4a", 0, 0.0695, 0.6388], ["Te", "4a", 0, 0.2683, 0.4022], ["Te", "4a", 0, 0.3881, 0.6333]], "relaxed_in": "r²SCAN+rVV10", "starting_structure": "a calculated one from the Alexandria database"}, "values": {"electron_mass_mₑ": null, "hole_mass_mₑ": null}, "ground_state": {"method": "r²SCAN+rVV10", "program": "dft", "energy_above_hull_meV_per_atom": 56, "magnetic_order": "none"}, "notes_on_the_results": {"notes": ["Carrier masses, by BoltzTraP2 on the DFT code's bands in r²SCAN+rVV10 without spin–orbit coupling, whose gap is 0.09 eV. They are averaged over the carriers in all of a band edge's valleys at 300 K, with one relaxation time. Below, k is in the reciprocal axes of the conventional cell. The figures in these notes are only a guide, and aren't given as values.", "Electrons, whose edge lies at Γ: 0.12 mₑ along c, 0.21 along a and 0.90 along b, with a harmonic mean of 0.21. Their density-of-states mass, with all bands and valleys, is 0.31 mₑ. At the edge's own wavevector, the next band lies 0.31 eV higher. Among the states within 0.1 eV of the edge, that vertical distance falls to about 0.06 eV.", "Holes, whose edge lies at a point near k = (0.14, 0, 0): 0.11 mₑ along c, 0.46 along a and 0.70 along b, with a harmonic mean of 0.23. Their density-of-states mass, with all bands and valleys, is 0.74 mₑ. At the edge's own wavevector, the next band lies 0.63 eV lower. Among the states within 0.1 eV of the edge, that vertical distance falls to about 0.34 eV.", "With a gap under 0.1 eV the masses are unsure, since a slight error in the levels could close it, or change a light mass greatly."]}, "run_times": {"this_property": ["r²SCAN+rVV10 single point with band energies, 6 runs (10 atoms, 135 k-points): from 12 s (bands at 42 k-points) to 35 s (bands at 320 k-points) on 16 vCPUs (AMD EPYC), summing to 2.3 min.", "r²SCAN+rVV10 single point with band energies (10 atoms, 135 k-points, bands at 1 k-point): 24 s on 4 vCPUs (AMD EPYC).", "BoltzTraP2, band interpolation and Boltzmann transport (10 atoms, 5 bands, 755 irreducible k-points): 28 s on 4 vCPUs (Intel Xeon).", "Together these used 41 vCPU-minutes."]}}